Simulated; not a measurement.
{"formula": "Tl2InBr5", "space_group": "I4mm", "property": "relaxed structure and formation energy", "method": {"name": "r²SCAN+rVV10", "program": "our DFT code"}, "notes": ["The values with spin–orbit coupling rest on a further run, with no atom moved. All the others leave it out. In our tests on six compounds, our DFT code and VASP differed by 0.01 eV per atom on average in the coupling's effect on the formation energy.", "The hull is built from a list of measured and predicted phases of these elements, in the same method. Most of those were relaxed by a learned potential and then loosely by DFT, which in a few left the potential's cell as it was.", "Without spin–orbit coupling, which lowers free atoms of Tl, Pb, Bi and Po, the cohesive energy is too high.", "A label such as Br1 counts that element's sites, in the structure's order.", "The formation energy is relative to hcp Tl, fcc In and solid Br₂.", "Our list of phases has no other structure of this formula, so none was compared.", "Without spin–orbit coupling, the gap in r²SCAN+rVV10 of a halide of Tl or Pb is typically about 10% too narrow."], "caution": "Some of these results are doubtful; see the notes after them.", "values": {"formation_energy_eV_per_atom": -0.922, "energy_above_hull_meV_per_atom": 76, "cohesive_energy_eV_per_atom": 2.77, "band_gap_eV": 2.9, "gap_is_direct": false, "least_direct_gap_eV": 3.01, "density_g_per_cm3": 5.23, "volume_Å3_per_atom": 36.64, "magnetic_order": "none", "formation_energy_with_spin_orbit_eV_per_atom": -0.874, "band_gap_with_spin_orbit_eV": 2.82, "least_direct_gap_with_spin_orbit_eV": 2.88, "dimensions_of_bonding": 3, "is_polar": true, "nearest_neighbours_Å": {"In–Br": 2.51, "Tl–Br": 3.36}, "neighbours": {"Tl": "6 Br (4 at 3.36 and 2 at 3.85 Å) [4 more Br at 4.04 Å]", "In": "5 Br (1 at 2.51 and 4 at 2.63 Å) [InBr₅ square pyramid]", "Br1": "1 In at 2.51 Å and 4 Tl at 3.85 Å", "Br2": "1 In at 2.63 Å and 2 Tl at 3.36 Å"}, "lowest_mixture_of_other_formulas": [{"formula": "Tl3InBr6", "space_group": "P4_2/m", "share_of_atoms": 0.833, "formation_energy_eV_per_atom": -0.996, "structure_is_by_analogy": true}, {"formula": "InBr3", "space_group": "C2/m", "share_of_atoms": 0.167, "formation_energy_eV_per_atom": -1.007, "structure_is_from": "the Materials Project"}], "energy_above_that_mixture_meV_per_atom": 76}, "structure": {"cell": {"a": 7.702, "c": 9.882}, "sites": [["Tl", "4b", 0, 0.5, 0], ["In", "2a", 0, 0, 0.2487], ["Br", "2a", 0, 0, 0.5022], ["Br", "8c", 0.2369, 0.2369, 0.198]], "relaxed_in": "r²SCAN+rVV10", "before_relaxation": {"source": "a calculated one from the Alexandria database", "space_group": "I4mm", "cell": {"a": 7.734, "c": 11.601}, "sites": [["Tl", "4b", 0, 0.5, 0], ["In", "2a", 0, 0, 0.2153], ["Br", "2a", 0, 0, 0.4353], ["Br", "8c", 0.2373, 0.2373, 0.1602]]}}, "notes_on_the_results": {"notes": ["DFT reaches this structure both by itself and after a learned potential has taken the relaxation's first steps. No distortion of lower symmetry was looked for, except any that an order of spins or orbitals brings, so the crystal may be unstable against one.", "The crystal's relaxation moved far from the starting structure.", "Through its 6 Br, Tl shares edges with 4 Tl and 2 In, and corners with 2 Tl (Tl–Br–Tl 179°) and 2 In. Through its 5 Br, In shares edges with 4 Tl, and corners with 4 Tl.", "No moments survive from a start with parallel spins.", "The band gap is indirect, from a point near k = (0.32, 0, 0) to Γ. At their nearest, the two edges' k-points lie 0.26 Å⁻¹ apart. The least direct gap lies at Γ. Here k is in the reciprocal axes of the conventional cell."], "on_the_method": {"known_error": "On compounds with a large volume per atom in our tests, it missed measured formation enthalpies by 0.06 eV per atom and volumes by 1.7% on average. Its competing phases and elements may have used any of our builds. Put on one zero, their energies agreed within 0.13 meV per atom in nine of ten, but about one magnetic run in fifty ended in another state."}}, "run_times": {"relaxation_and_ground_state": ["The learned potential PET-MAD, first guess at the structure, which DFT may not use (8 atoms): 13 s on 4 vCPUs (AMD EPYC).", "Our DFT code, r²SCAN+rVV10 single point, 3 runs (8 atoms, 3×3×3 k-mesh): from 4 s to 15 s (spin-polarised) on 4 vCPUs, summing to 26 s.", "Our DFT code, r²SCAN+rVV10 relaxation, 3 runs (8 atoms): from 13 s (3×3×3 k-mesh, 4 steps) to 24 s (3×3×3 k-mesh, 10 steps) on 4 vCPUs (Intel Xeon), summing to 54 s.", "Our DFT code, r²SCAN+rVV10 relaxation (8 atoms, 5×5×5 k-mesh, 7 steps): 13 s on 16 vCPUs (Intel Xeon).", "Our DFT code, r²SCAN+rVV10 single point with band energies, 2 runs (8 atoms, 3×3×3 k-mesh): 8 s (bands at 38 k-points) and 15 s (bands at 20 k-points) on 4 vCPUs.", "Our DFT code, r²SCAN+rVV10+SOC single point with band energies (8 atoms, 3×3×3 k-mesh, bands at 10 k-points): 12 s on 16 vCPUs (Intel Xeon).", "Together these used 14 vCPU-minutes."]}}